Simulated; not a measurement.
{"formula": "BaSr3Bi2O", "space_group": "I4mm", "property": "electric field gradients and quadrupole couplings", "method": {"name": "r²SCAN+rVV10", "program": "dft", "known_error": "In our tests on 74 crystals, 83 quadrupole couplings of various elements lay typically 10% from the measured ones, and within 25% four times in five, though small ones can be far off."}, "notes": ["The gradients are for atoms at rest. Vzz is the tensor's principal value of largest size. A coupling is the size of eQVzz/h, for the isotope's tabulated quadrupole moment Q (Stone, IAEA, INDC(NDS)-0833, 2021, and for Bi arXiv:2503.19488). A site's number counts its element's sites in the structure's order. The gradients are calculated with harder PAW data than usual, which can change the gradients at elements other than Bi by about a tenth.", "Spin–orbit coupling is left out, which can move the gradients at and beside Bi. In our tests it moved some heavy elements' by next to nothing, and Bi's in Bi₂Se₃ by over half.", "The remaining notes are on the crystal's structure and ground state.", "The ground state's two gaps alone don't show whether spin–orbit coupling has inverted the bands.", "Without spin–orbit coupling, the gap in r²SCAN+rVV10 of a compound of Pb, Bi or Po can be far wider than the real one, as it is in PbTe and Bi₂Te₃.", "With spin–orbit coupling a gap in r²SCAN+rVV10 is usually too narrow, unless the bands are inverted, so it needn't be nearer the real one than the gap without."], "structure": {"cell": {"a": 5.041, "c": 17.966}, "sites": [["Ba", "2a", 0, 0, 0], ["Sr", "2a", 0, 0, 0.3346], ["Sr", "4b", 0, 0.5, 0.1768], ["Bi", "2a", 0, 0, 0.5391], ["Bi", "2a", 0, 0, 0.8094], ["O", "2a", 0, 0, 0.1913]], "relaxed_in": "r²SCAN+rVV10", "starting_structure": "a calculated one, made by putting other elements into a structure from the Materials Project or the Crystallography Open Database and relaxing it with the learned potential PET-OMat"}, "values": {"sites": {"Ba": {"Vzz_1e21_V_per_m2": 4.33, "asymmetry": 0.0, "isotope": "137Ba", "quadrupole_coupling_size_MHz": 24.7, "highest_NQR_line_MHz": 12.4}, "Sr1": {"Vzz_1e21_V_per_m2": -3.94, "asymmetry": 0.0, "isotope": "87Sr", "quadrupole_coupling_size_MHz": 29.1, "highest_NQR_line_MHz": 4.85}, "Sr2": {"Vzz_1e21_V_per_m2": -9.0, "asymmetry": 0.24, "isotope": "87Sr", "quadrupole_coupling_size_MHz": 66.4, "highest_NQR_line_MHz": 11.0}, "Bi1": {"Vzz_1e21_V_per_m2": 7.94, "asymmetry": 0.0, "Vzz_axis": "along c (towards a neighbouring Sr)", "isotope": "209Bi", "quadrupole_coupling_size_MHz": 81.0, "highest_NQR_line_MHz": 13.5}, "Bi2": {"Vzz_1e21_V_per_m2": -10.5, "asymmetry": 0.0, "Vzz_axis": "along c (towards a neighbouring Ba)", "isotope": "209Bi", "quadrupole_coupling_size_MHz": 108, "highest_NQR_line_MHz": 17.9}, "O": {"Vzz_1e21_V_per_m2": 2.26, "asymmetry": 0.0, "isotope": "17O", "quadrupole_coupling_size_MHz": 1.4, "highest_NQR_line_MHz": 0.419}}}, "ground_state": {"method": "r²SCAN+rVV10", "program": "dft", "energy_above_hull_meV_per_atom": 0, "magnetic_order": "none"}, "notes_on_the_results": {"notes": ["By Löwdin's projections, Bi1's p orbital along the axis of Vzz holds 1.34 electrons, and the two across it 1.32 each on average; Bi2's p orbital along the axis of Vzz holds 1.32 electrons, and the two across it 1.33 each on average. These counts move charge from anions to cations, so they compare only between sites with like neighbours, and to about 0.03 electron. In our tests an imbalance of under 0.2 electron followed the gradient poorly."]}, "run_times": {"this_property": ["r²SCAN+rVV10 single point with electric field gradients (7 atoms, 243 k-points, 800 eV cutoff): 62 s on 4 vCPUs (AMD EPYC).", "r²SCAN+rVV10 single point (7 atoms, 243 k-points): 27 s on 4 vCPUs (AMD EPYC).", "Together these used 5.9 vCPU-minutes."]}}